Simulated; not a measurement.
{"property": "core-level binding energies and their shifts (XPS)", "surface": "bare TiN(100)", "species": "SiH3Cl (chlorosilane), after a reaction on the surface. It is split into SiH3 (bonded to the surface's N and Ti) and Cl (bonded to the surface's Ti). Within the adsorbate 1 Si–Cl bond opened.", "structure_from": "r²SCAN+rVV10 in our DFT code relaxed it, after a search with a learned potential. That search was for the whole adsorbate and met this product on the way, so other products may lie lower, and the barrier to it wasn't calculated. In that functional it lies at -1.55 eV from the clean slab and the free adsorbate.", "series": ["Core levels of the products of the adsorption of the chlorosilanes on bare TiN(100), changing the number of Cl", "Core levels of the products of the adsorption of SiH3Cl on the metals, nitrides and oxides that meet in selective deposition, changing the surface"], "slab": "The slab was cut from the bulk crystal, with 4 atomic layers. The lowest 2 are held at the bulk's places. Here its cell has 52 Ti, 52 N, Si, 3 H and Cl in all, on 1.16 nm², which makes 0.86 of the added species per nm².", "definition": "A binding energy is the energy that takes one electron out of that atom's core shell, with the other electrons relaxed and the nuclei held, as in the main line of an X-ray photoelectron spectrum (XPS). It counts from the Fermi level. For a shift from a gas, the clean face's work function is added. A shift is this line less the other, so that a positive one is a higher binding energy. Its initial-state part is the change in the depth of the shell's Kohn–Sham level without a hole, and its final-state part is the rest, which is negative where the hole is better screened. Satellites, multiplets and vibrations are left out.", "method": "Plane-wave PAW DFT in VASP 6.6.1, in r²SCAN, RPBE and PBEsol, all on that one structure, with a cutoff of 450 eV, real-space projectors, Gaussian smearing of 0.15 eV, a Γ-centred 3×3 mesh, and the Coulomb kernel cut off across the vacuum. The PAW files are Ti_sv, N_GW, Si_GW, H and Cl_GW. Each energy is the difference of two self-consistent total energies, with and without the hole (ΔSCF). The hole is spherical and has no spin, and the rest of the core is frozen. The runs have no spin. The electron goes to the Fermi level. Our own classical correction, for a charge and its mirror image with the calculated dipole, takes out the repulsion of the hole's periodic images. Charges are Bader's, from critic2, and count the hole's own. They're only a rough guide to a shift, since a hole makes its atom's basin swell, and the border between two atoms of one element moves easily. So a species' gain of Bader electrons overstates what the hole draws from the slab, most of all where its atom is bonded to the surface. A bond here is a distance within about 0.4 Å of the sum of two covalent radii. For H that is 0.3 Å, so a line's fragment may be named without an H that bridges to the surface.", "scale": "The calculation gives only differences, so each functional is made to match one measured line of each element, which no shift depends on: Si 2p3/2 at 107.1 eV in SiH4 gas (our estimate from the 107.3 eV that Ozaki et al., 2016 give for Si 2p, which we take for the doublet's centre); Cl 2p3/2 at 207.39 eV in HCl gas (as given by Beach, 1985); Ti 2p3/2 at 453.8 eV from the Fermi level in titanium (as given by the X-Ray Data Booklet); N 1s at 405.52 eV in NH3 gas (as given by Jana and Herbert, 2023).", "known_errors": "Our lab check was on faces of metals, clean and with atoms or small molecules. r²SCAN missed 19 measured shifts of the substrate's own top atoms by 0.07 eV on average, or 20% of their mean size (RPBE by 0.06 eV and PBEsol by 0.06 eV), and by 0.1 at most, and had the right sign in 15 of the 15 of 0.2 eV or more. It missed 34 binding energies by 0.20 eV on average, or 0.05% (RPBE by 0.26 eV and PBEsol by 0.27 eV), and by 0.7 at most. In a change of those from one species or surface to another it missed by 0.29 eV, or 23% of the changes' mean size. That met our own marks. It had no case like this one, with such a species on this sort of substrate, so these values' errors may be larger. The scale of Ti is set in a metallic crystal, and carries over to other materials less well. On such scales r²SCAN's binding energies of gases were off from measurements by -0.1 to +0.1 eV for Sn, -1.2 to -0.3 eV for Ti, -1.1 to -0.3 eV for Cr, +0.3 to +0.4 eV for Fe and +0.2 to +0.9 eV for Co (at most 0.3%), and no other element was tested. A distance between such a line and another element's has that error too, and shifts between like compounds should be surer. On the molecules by which we chose the PAW files, r²SCAN's shifts differed on average from those of all-electron PySCF, whose whole core relaxes, by 0.18 eV for Si (7%; 6 molecules; 0.11 eV in the final-state part alone), 0.09 eV for Cl (3%; 7 molecules; 0.03 eV in the final-state part alone), 0.09 eV for Ti (3%; 3 molecules; 0.10 eV in the final-state part alone) and 0.04 eV for N (1%; 8 molecules; 0.02 eV in the final-state part alone). In tests on Al, Cu or Ru, a line moved by 0.02 eV on average and 0.07 at most with the holes twice as far apart, at the same coverage (6 holes, in PBEsol); by 0.01 eV on average and 0.02 at most with a finer k-mesh (6 holes, in PBEsol); by 0.04 eV on average and 0.14 at most with a cutoff of 600 eV and exact projectors (6 holes, in r²SCAN). At the top of a tall species the holes' distance moved one by 0.11 eV. No thicker slab of a metal was tested. No shift of a surface species from a free molecule was checked against measurements, and such a one also has the error of the face's vacuum level. The lines are for this coverage, and include the field of the species in the other cells. In three PBEsol tests outside metals, a quarter of the coverage moved a line by 0.14 to 0.37 eV, or 14 to 27% of the species' change to the vacuum level. A line also depends on its structure: bonds 0.02 Å shorter moved one molecule's Hf 4f by 0.22 eV.", "substrate": {"about": "Its own lines are of a hole in a supercell of 128 atoms of the bulk crystal, at the slab's calculated lattice. The scales' crystals have lattices of their own, so even a pure metal's line can differ a little from the one that sets its scale.", "binding_energy_eV": {"Ti 2p3/2": {"r²SCAN": 454.73, "RPBE": 454.75, "PBEsol": 454.76}, "N 1s": {"r²SCAN": 397.22, "RPBE": 397.22, "PBEsol": 397.43}}, "clean_face's_work_function_eV": {"r²SCAN": 2.71, "RPBE": 2.63, "PBEsol": 2.91}, "work_function_with_the_species_in_r²SCAN_eV": 3.43}, "lines": [{"line": "Si 2p3/2", "atom": "Si1", "which_is": "Si in SiH3, bonded to 3 H, and to N of the surface", "atoms_like_it_with_itself": 1, "bond_lengths_ang": {"H": [1.49, 1.49, 1.57], "surface N": [1.74]}, "height_over_the_clean_face's_outermost_heavy_atom_ang": 1.9, "binding_energy_eV": {"r²SCAN": 101.7, "RPBE": 101.58, "PBEsol": 101.5}, "shifts": [{"from": "free SiH3Cl's Si bonded to 3 H and Cl", "eV": {"r²SCAN": -3.65, "RPBE": -3.76, "PBEsol": -3.59}, "initial-state_part_in_r²SCAN_eV": -0.82, "final-state_part_in_r²SCAN_eV": -2.83}], "in_r²SCAN": {"bader_charge_without_and_with_the_hole_e": [2.7, 1.87], "species'_gain_of_bader_electrons_with_the_hole": 0.79, "correction_for_the_hole's_images_already_included_eV": -0.01}}, {"line": "Cl 2p3/2", "atom": "Cl2", "which_is": "Cl, bonded to Ti of the surface", "atoms_like_it_with_itself": 1, "bond_lengths_ang": {"surface Ti": [2.45]}, "height_over_the_clean_face's_outermost_heavy_atom_ang": 2.4, "binding_energy_eV": {"r²SCAN": 198.75, "RPBE": 198.71, "PBEsol": 198.69}, "shifts": [{"from": "free SiH3Cl's Cl bonded to Si", "eV": {"r²SCAN": -4.8, "RPBE": -4.88, "PBEsol": -4.68}, "initial-state_part_in_r²SCAN_eV": -2.1, "final-state_part_in_r²SCAN_eV": -2.7}], "in_r²SCAN": {"bader_charge_without_and_with_the_hole_e": [-0.73, -0.04], "species'_gain_of_bader_electrons_with_the_hole": 0.36, "correction_for_the_hole's_images_already_included_eV": -0.06}}, {"line": "Ti 2p3/2", "atom": "Ti3", "which_is": "surface Ti bonded to 5 N, and to Cl of the species", "atoms_like_it_with_itself": 1, "bond_lengths_ang": {"N": [2.02, 2.1, 2.12, 2.15, 2.25], "species Cl": [2.45]}, "height_over_the_clean_face's_outermost_heavy_atom_ang": 0.0, "binding_energy_eV": {"r²SCAN": 454.92, "RPBE": 454.91, "PBEsol": 454.91}, "shifts": [{"from": "the substrate's own line", "eV": {"r²SCAN": 0.19, "RPBE": 0.15, "PBEsol": 0.15}, "initial-state_part_in_r²SCAN_eV": 0.32, "final-state_part_in_r²SCAN_eV": -0.13}], "in_r²SCAN": {"bader_charge_without_and_with_the_hole_e": [1.87, 1.49], "correction_for_the_hole's_images_already_included_eV": 0.0}}, {"line": "N 1s", "atom": "N4", "which_is": "surface N bonded to 5 Ti, and to Si of the species", "atoms_like_it_with_itself": 1, "bond_lengths_ang": {"Ti": [2.24, 2.24, 2.25, 2.25, 2.28], "species Si": [1.74]}, "height_over_the_clean_face's_outermost_heavy_atom_ang": 0.2, "binding_energy_eV": {"r²SCAN": 397.64, "RPBE": 397.58, "PBEsol": 397.77}, "shifts": [{"from": "the substrate's own line", "eV": {"r²SCAN": 0.42, "RPBE": 0.36, "PBEsol": 0.34}, "initial-state_part_in_r²SCAN_eV": 0.11, "final-state_part_in_r²SCAN_eV": 0.31}], "in_r²SCAN": {"bader_charge_without_and_with_the_hole_e": [-2.07, -1.66], "correction_for_the_hole's_images_already_included_eV": 0.0}}, {"line": "Ti 2p3/2", "atom": "Ti5", "which_is": "surface Ti bonded to H and 5 N", "atoms_like_it_with_itself": 1, "bond_lengths_ang": {"H": [1.97], "N": [2.02, 2.04, 2.12, 2.14, 2.25]}, "height_over_the_clean_face's_outermost_heavy_atom_ang": -0.1, "binding_energy_eV": {"r²SCAN": 454.68, "RPBE": 454.7, "PBEsol": 454.69}, "shifts": [{"from": "the substrate's own line", "eV": {"r²SCAN": -0.04, "RPBE": -0.06, "PBEsol": -0.07}, "initial-state_part_in_r²SCAN_eV": -0.02, "final-state_part_in_r²SCAN_eV": -0.02}], "in_r²SCAN": {"bader_charge_without_and_with_the_hole_e": [1.79, 1.42], "correction_for_the_hole's_images_already_included_eV": 0.0}}], "agreement_of_the_functionals": {"shifts_whose_sign_they_agree_on": 4, "shifts_whose_sign_they_disagree_on": 0, "other_shifts_within_0.1_eV_of_zero_in_one_or_more": 1, "their_mean_span": "0.10 eV, or 6% of the shifts' mean size"}, "clean_face's_top_atoms'_binding_energies_in_r²SCAN_eV": ["N bonded to 5 Ti, 0.0 Å deep: 396.83", "Ti bonded to 5 N, 0.2 Å deep: 454.80", "N bonded to 6 Ti, 2.2 Å deep: 397.44", "Ti bonded to 6 N, 2.2 Å deep: 454.55"], "structure": {"about": "In Å, with z along the outward normal. The atoms with lines are numbered, and the rest of the species and the slab's nearest atoms follow.", "cell_ang": [[10.77, 0.0, 0.0], [0.0, 10.77, 0.0], [0.0, 0.0, 19.0]], "atoms": ["Si1 0.00 0.00 0.00", "Cl2 -0.50 2.51 0.56", "Ti3 -0.50 2.54 -1.90", "N4 -0.07 0.34 -1.71", "Ti5 0.36 -1.85 -1.99", "H 0.30 -1.54 -0.05", "H -1.32 -0.13 0.68", "H 1.27 0.38 0.68", "N -0.91 4.51 -1.90", "N 0.77 -3.82 -1.87", "N 0.34 -1.73 -4.03", "N -0.48 2.41 -4.00", "N 1.61 2.84 -1.92", "N -1.74 -2.15 -1.90", "N 2.43 -1.32 -1.90", "N -2.57 2.00 -1.91", "Ti -2.25 -0.07 -2.02", "Ti 2.11 0.78 -2.02", "Ti -0.07 0.35 -3.99", "Ti 0.76 -3.79 -4.04", "Ti -0.90 4.46 -4.04", "Ti -1.71 -2.13 -4.03", "Ti -2.98 4.07 -2.03", "Ti -1.32 -4.24 -2.04", "Ti 1.18 4.92 -2.03", "Ti 2.39 -1.31 -4.03", "Ti 2.85 -3.39 -2.03", "Ti 1.57 2.81 -4.03", "Ti -2.53 2.00 -4.03", "N -2.14 -0.07 -4.02", "N 2.00 0.75 -4.02", "N -1.31 -4.22 -4.02"]}, "run_times": ["the ground state of a slab in VASP, in PBEsol and then RPBE and then r²SCAN (109 atoms): 2,787 s on 16 vCPUs (AMD EPYC).", "a core hole of a slab in VASP, in PBEsol and then RPBE and then r²SCAN, 5 runs (109 atoms): 2,347 to 3,545 s each on 16 vCPUs (AMD EPYC, Intel Xeon)."]}